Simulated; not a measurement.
{"series": "Cu adatoms on faces of Pt", "what_changes": "the face", "about": "These values are gathered from the members' own records, and the series may have further members that aren't given here. A pair of members is compared in the methods that have both. The methods disagree on it if two put it in opposite orders, each by more than any stated margin, and it's otherwise too close to tell if one is within that margin. Signs are counted likewise. A percentage is null where the mean size is within the margin. Agreement between methods doesn't show that they're right.", "quantities": [{"quantity": "barrier for hopping, in the easiest direction, in eV", "methods_and_checks": ["Plane-wave PAW in the DFT code. Sites and paths were searched on a learned potential that was corrected to each member's first method, and were converged in every semilocal one, while any hybrid's values are single points. A barrier for hopping is the highest saddle on the lowest route that was found from the adatom's lowest site to a copy of it, less that site's energy. On flat faces, mostly of metals, r²SCAN+rVV10's barriers have a median error of 26% against 87 measurements, which misses our mark of 20%."], "members": [{"member": "Pt(100)", "r²SCAN+rVV10": 0.829, "PBEsol": 0.853, "RPBE": 0.673}, {"member": "Pt(111)", "note": "Its own record lists a doubt.", "r²SCAN+rVV10": 0.197, "PBEsol": 0.194, "RPBE": 0.165}], "agreement": {"margin": 0.02, "all methods": {"on_each_member's_sign": {"agree": 2, "disagree": 0}, "on_each_pair's_order": {"agree": 1, "disagree": 0}}, "PBEsol against r²SCAN+rVV10": {"on_each_member's_sign": {"agree": 2, "disagree": 0}, "on_each_pair's_order": {"agree": 1, "disagree": 0}, "mean_difference": 0.0105, "mean_absolute_difference_as_percent_of_the_mean_size": 2.6, "mean_absolute_difference_in_changes_between_members_as_percent_of_their_mean_size": 4.3}, "RPBE against r²SCAN+rVV10": {"on_each_member's_sign": {"agree": 2, "disagree": 0}, "on_each_pair's_order": {"agree": 1, "disagree": 0}, "mean_difference": -0.094, "mean_absolute_difference_as_percent_of_the_mean_size": 18.3, "mean_absolute_difference_in_changes_between_members_as_percent_of_their_mean_size": 19.6}}}, {"quantity": "adsorption energy, in eV", "methods_and_checks": ["Plane-wave PAW in the DFT code. Sites and paths were searched on a learned potential that was corrected to each member's first method, and were converged in every semilocal one, while any hybrid's values are single points. An adsorption energy is from the clean slab and the free atom, and is negative where the atom binds. Against 26 measured adsorption energies of metal atoms, nearly all on metals, r²SCAN+rVV10's median error is 26% (0.53 eV; always guessing the measured median gives 15%), and it binds too strongly in 21. That misses our mark of 10%."], "members": [{"member": "Pt(100)", "r²SCAN+rVV10": -4.404, "PBEsol": -4.302, "RPBE": -3.32}, {"member": "Pt(111)", "note": "Its own record lists a doubt.", "r²SCAN+rVV10": -3.73, "PBEsol": -3.6, "RPBE": -2.788}], "agreement": {"margin": 0.02, "all methods": {"on_each_member's_sign": {"agree": 2, "disagree": 0}, "on_each_pair's_order": {"agree": 1, "disagree": 0}}, "PBEsol against r²SCAN+rVV10": {"on_each_member's_sign": {"agree": 2, "disagree": 0}, "on_each_pair's_order": {"agree": 1, "disagree": 0}, "mean_difference": 0.116, "mean_absolute_difference_as_percent_of_the_mean_size": 2.9, "mean_absolute_difference_in_changes_between_members_as_percent_of_their_mean_size": 4.2}, "RPBE against r²SCAN+rVV10": {"on_each_member's_sign": {"agree": 2, "disagree": 0}, "on_each_pair's_order": {"agree": 1, "disagree": 0}, "mean_difference": 1.01, "mean_absolute_difference_as_percent_of_the_mean_size": 24.9, "mean_absolute_difference_in_changes_between_members_as_percent_of_their_mean_size": 21.1}}}]}